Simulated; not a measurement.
{"formula": "K2Li2CeSe4", "space_group": "C2/m", "property": "relaxed structure and formation energy", "method": {"name": "r²SCAN+rVV10", "program": "dft", "known_error": "On compounds with a large volume per atom in our tests, it missed measured formation enthalpies by 0.06 eV per atom and volumes by 1.7% on average. Its competing phases and elements may have used any of our builds. Put on one zero, their energies agreed within 0.13 meV per atom in nine of ten, but about one magnetic run in fifty ended in another state."}, "notes": ["A learned potential took the relaxation's first steps, and DFT finished it. No distortion of lower symmetry was looked for, except any that an order of spins or orbitals brings, so the crystal may be unstable against one.", "The hull is built from a list of measured and predicted phases of these elements, in the same method. Most of those were relaxed by a learned potential and then loosely by DFT, which in a few left the potential's cell as it was.", "A label such as Se1 counts that element's sites, in the structure's order.", "The formation energy is relative to bcc K, bcc Li, fcc Ce and trigonal Se.", "Our list of phases has no other structure of this formula, so none was compared.", "r²SCAN leaves the 4f electron of trivalent Ce at the Fermi level, which can make an insulator a metal. A partly filled 4f shell has several states in r²SCAN, and a calculation can end in one that is up to 0.1 eV per atom above the lowest."], "caution": "Some of these results are doubtful; see the notes after them.", "structure": {"cell": {"a": 15.309, "b": 4.251, "c": 7.674, "beta": 110.43}, "sites": [["K", "4i", 0.1379, 0, 0.5627], ["Li", "4i", 0.3174, 0, 0.0097], ["Ce", "2a", 0, 0, 0], ["Se", "4i", 0.1977, 0, 0.1778], ["Se", "4i", 0.4839, 0, 0.2391]], "relaxed_in": "r²SCAN+rVV10", "before_relaxation": {"source": "a calculated one from the Alexandria database", "space_group": "C2/m", "cell": {"a": 15.502, "b": 4.308, "c": 7.784, "beta": 110.2}, "sites": [["K", "4i", 0.1389, 0, 0.5647], ["Li", "4i", 0.3184, 0, 0.0103], ["Ce", "2a", 0, 0, 0], ["Se", "4i", 0.1965, 0, 0.1739], ["Se", "4i", 0.4845, 0, 0.236]]}}, "values": {"formation_energy_eV_per_atom": -1.633, "energy_above_hull_meV_per_atom": 1, "cohesive_energy_eV_per_atom": 3.88, "band_gap_eV": 1.09, "gap_is_direct": true, "least_direct_gap_eV": 1.09, "density_g_per_cm3": 3.89, "volume_Å3_per_atom": 26.0, "magnetic_order": "none", "dimensions_of_bonding": 3, "is_polar": false, "nearest_neighbours_Å": {"Li–Se": 2.53, "Ce–Se": 2.85, "K–Se": 3.37}, "neighbours": {"K": "7 Se at 3.37 to 3.50 Å", "Li": "4 Se (2 at 2.53, 1 at 2.54 and 1 at 2.58 Å) [LiSe₄ tetrahedron, angles 105 to 114°]", "Ce": "6 Se (2 at 2.85 and 4 at 2.87 Å) [CeSe₆ octahedron, angles 85 to 95°]", "Se1": "3 Li (2 at 2.53 and 1 at 2.58 Å), 1 Ce at 2.85 Å and 3 K (2 at 3.37 and 1 at 3.38 Å)", "Se2": "1 Li at 2.54 Å, 2 Ce at 2.87 Å and 4 K (2 at 3.49 and 2 at 3.50 Å)"}, "shortest_distances_of_other_pairs_Å": {"Li–Li": 2.93, "Li–Ce": 3.53, "K–Li": 3.57, "K–K": 3.99}, "lowest_mixture_of_other_formulas": [{"formula": "K2CeSe3", "space_group": "C2/m", "share_of_atoms": 0.667, "formation_energy_eV_per_atom": -1.741, "structure_is_from": "Alexandria"}, {"formula": "Li2Se", "space_group": "Fm-3m", "share_of_atoms": 0.333, "formation_energy_eV_per_atom": -1.42, "structure_is_from": "the Materials Project"}], "energy_above_that_mixture_meV_per_atom": 1}, "notes_on_the_results": {"notes": ["Through its 4 Se, Li shares edges with 2 Li and 2 Ce, and corners with 2 Li (Li–Se–Li 114°) and 1 Ce. Through its 6 Se, Ce shares edges with 4 Li and 2 Ce, and corners with 2 Li. That count leaves out K.", "The relaxed crystal is itself among the listed phases, one from Alexandria.", "No moments survive from a start with parallel spins.", "The band gap is direct, at the zone-boundary point k = (1, 0, 0). The conduction bands are as low at Γ, to within 0.01 eV. Here k is in the reciprocal axes of the conventional cell.", "At its size, the gap in r²SCAN+rVV10 is typically 20 to 40% too narrow, by our tests, and can be under half the real one.", "Its Ce comes out tetravalent, with no moment, which is doubtful in a compound without N, O, F or Cl: in our tests Ce was trivalent in all 30 such compounds that had a gap and a measured structure, though most of their formulas ask for that. So the real crystal, if it exists, may have moments on Ce, and then a narrower gap or none, whatever the method's usual error."]}, "run_times": {"relaxation_and_ground_state": ["The learned potential PET-MAD, first guess at the structure, which DFT may not use (9 atoms): 16 s on 4 vCPUs (AMD EPYC).", "r²SCAN+rVV10 single point, 2 runs (9 atoms): 22 s (48 k-points, spin-polarised) and 36 s (160 k-points) on 4 vCPUs (Intel Xeon).", "r²SCAN+rVV10 relaxation (9 atoms, 48 k-points, 5 steps): 7 s on 16 vCPUs (AMD EPYC).", "r²SCAN+rVV10 single point with band energies (9 atoms, 48 k-points, bands at 91 k-points): 7 s on 16 vCPUs (AMD EPYC).", "r²SCAN+rVV10 single point with band energies (9 atoms, 48 k-points, bands at 10 k-points): 20 s on 4 vCPUs (Intel Xeon).", "Together these used 10 vCPU-minutes."]}}